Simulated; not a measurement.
{"formula": "HfZrTiPd4As4", "space_group": "Pm", "property": "Bader charges", "method": {"name": "r²SCAN, with Bader's analysis of the density", "program": "our DFT code", "known_error": "In our tests on over 100 crystals, our DFT code's and VASP's mean charges of an element differed by 0.01 e in the median, and by about 0.3 e at most, in perchlorates, where our DFT code's match a calculation with all the electrons."}, "notes": ["Sites are numbered by element in the order of the structure's list, and are given only where an element's atoms differ by 0.05 e or more.", "A Bader charge is not an oxidation state: in a salt it's usually smaller, and in an alloy it also counts how the atoms share the space.", "Our own script averages the atoms' charges, and gives any maximum of the density on a bond between two like atoms of a non-metal or metalloid to those atoms.", "Electrons between the atoms, as in an electride, count as an atom's unless the density has a maximum there.", "The values leave out spin–orbit coupling."], "structure": {"cell": {"a": 6.593, "b": 3.866, "c": 7.635, "beta": 90.94}, "sites": [["Hf", "1a", 0, 0, 0], ["Zr", "1a", 0.4982, 0, 0.1358], ["Ti", "1b", 0.5777, 0.5, 0.5112], ["Pd", "1a", 0.4122, 0, 0.7582], ["Pd", "1a", 0.8998, 0, 0.3844], ["Pd", "1b", 0.1883, 0.5, 0.2622], ["Pd", "1b", 0.6817, 0.5, 0.8817], ["As", "1a", 0.3055, 0, 0.45], ["As", "1a", 0.8101, 0, 0.6927], ["As", "1b", 0.2712, 0.5, 0.9355], ["As", "1b", 0.7854, 0.5, 0.2025]], "relaxed_in": "r²SCAN", "starting_structure": "a calculated one from the Open Quantum Materials Database"}, "values": {"mean_charges_e": {"Hf": 1.73, "Zr": 1.66, "Ti": 1.51, "Pd": -0.44, "As": -0.78}, "charges_of_unlike_sites_e": {"Pd1": -0.38, "Pd2": -0.35, "Pd3": -0.5, "Pd4": -0.54, "As1": -0.71, "As2": -0.56, "As3": -0.87, "As4": -0.97}, "mean_basin_volumes_Å3": {"Hf": 13.8, "Zr": 13.7, "Ti": 11.0, "Pd": 18.1, "As": 20.9}}, "ground_state": {"method": "r²SCAN", "program": "our DFT code", "energy_above_hull_meV_per_atom": 29, "magnetic_order": "none"}, "run_times": {"this_property": ["Our DFT code, r²SCAN single point with Bader charges (11 atoms, 448 k-points): 36 s on 16 vCPUs (AMD EPYC)."]}}